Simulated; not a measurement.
{"formula": "Pd3Ag6Au2", "space_group": "P-1", "property": "plasma frequency and Fermi velocity", "method": {"name": "r²SCAN", "program": "The DFT code and BoltzTraP2 26.3.1", "known_error": "In our tests on 28 metals, its plasma frequencies missed the measured ones by 13% in the median and were mostly too high, most of all in the magnets Fe and FeSn, at 1.7 and 2.6 times the measured."}, "notes": ["BoltzTraP2 interpolated the bands from 12877 irreducible k-points. The sums over the Fermi surface are at 300 K, without spin–orbit coupling. The plasma frequency is Drude's, unscreened. All electrons are taken to have one mean free path λ, which isn't calculated. Correlations that make electrons heavier are left out."], "values": {"plasma_frequency_eV": 5.93, "rms_fermi_velocity_1e5_m_per_s": 9.32, "resistivity_times_mean_free_path_1e-16_ohm_m2": 13.5, "lowest_plasma_frequency_eV": 5.17, "highest_plasma_frequency_eV": 6.35, "resistivity_times_mean_free_path_along_best_axis_1e-16_ohm_m2": 11.9, "resistivity_times_mean_free_path_along_worst_axis_1e-16_ohm_m2": 17.4}, "structure": {"cell": {"a": 4.959, "b": 6.383, "c": 6.436, "alpha": 107.71, "beta": 105.08, "gamma": 97.49}, "sites": [["Pd", "1a", 0, 0, 0], ["Pd", "2i", 0.0901, 0.8184, 0.3619], ["Ag", "2i", 0.1812, 0.6372, 0.7262], ["Ag", "2i", 0.3613, 0.2677, 0.4542], ["Ag", "2i", 0.4507, 0.0896, 0.8152], ["Au", "2i", 0.2688, 0.4503, 0.0909]], "relaxed_in": "r²SCAN", "starting_structure": "a calculated one from the Alexandria database"}, "ground_state": {"method": "r²SCAN", "program": "dft", "energy_above_hull_meV_per_atom": 11, "magnetic_order": "none"}, "notes_on_the_results": {"notes": ["The plasma frequency is 6.35 eV at 11° from the normal to the bc plane, 6.21 at 23° from [011] and 5.17 at 16° from c, with a root mean square of 5.93. On their own k-mesh, these sums have 0.26 states per eV and atom at the Fermi level.", "The resistivity times λ is 11.9 × 10⁻¹⁶ Ω m² at 20° from [1−10], 12.4 at 14° from [111] and 17.4 at 17° from c, with a harmonic mean of 13.5."]}, "run_times": {"this_property": ["r²SCAN single point with band energies, 28 runs (11 atoms, 288 k-points): from 20 s (bands at 212 k-points) to 49 s (bands at 885 k-points) on 16 vCPUs (AMD EPYC), summing to 17 min.", "BoltzTraP2, band interpolation and Boltzmann transport, 3 runs (11 atoms, 6 bands): from 12 s (212 irreducible k-points) to 17 s (1,598 irreducible k-points) on 4 vCPUs (Intel Xeon), summing to 44 s.", "BoltzTraP2, band interpolation and Boltzmann transport, 2 runs (11 atoms, 6 bands): 51 s (4,422 irreducible k-points) and 10 min (12,877 irreducible k-points) on 32 vCPUs.", "Together these used 10 vCPU-hours."]}}